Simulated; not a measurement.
{"formula": "C14H16F5N3O", "space_group": "P-1", "property": "electric field gradients and quadrupole couplings", "method": {"name": "r²SCAN+rVV10", "program": "dft", "known_error": "In our tests on 74 crystals, 83 quadrupole couplings of various elements lay typically 10% from the measured ones, and within 25% four times in five, though small ones can be far off."}, "notes": ["The gradients are for atoms at rest. Vzz is the tensor's principal value of largest size. A coupling is the size of eQVzz/h, for the isotope's tabulated quadrupole moment Q (Stone, IAEA, INDC(NDS)-0833, 2021). A site's number counts its element's sites in the structure's order.", "Our tests had no ²H, and no ¹⁴N in a molecule. Where water or a CH₃, NH₃ or NH₄ group turns, a measured coupling is an average, and can be far smaller.", "The remaining notes are on the crystal's structure and ground state.", "In a crystal of molecules, the gap in r²SCAN+rVV10 was typically 35 to 45% narrower than by G₀W₀ in our tests."], "caution": "Some of these results are doubtful; see the notes after them.", "values": {"sites": {"C1": {"Vzz_1e21_V_per_m2": 4.02, "asymmetry": 0.65}, "C2": {"Vzz_1e21_V_per_m2": 4.26, "asymmetry": 0.37}, "C3": {"Vzz_1e21_V_per_m2": 4.13, "asymmetry": 0.49}, "C4": {"Vzz_1e21_V_per_m2": 0.59, "asymmetry": 0.62}, "C5": {"Vzz_1e21_V_per_m2": 1.12, "asymmetry": 0.03}, "C6": {"Vzz_1e21_V_per_m2": 0.49, "asymmetry": 0.27}, "C7": {"Vzz_1e21_V_per_m2": 4.27, "asymmetry": 0.37}, "C8": {"Vzz_1e21_V_per_m2": 1.25, "asymmetry": 0.76}, "C9": {"Vzz_1e21_V_per_m2": 4.17, "asymmetry": 0.04}, "C10": {"Vzz_1e21_V_per_m2": 2.88, "asymmetry": 0.58}, "C11": {"Vzz_1e21_V_per_m2": 3.21, "asymmetry": 0.13}, "C12": {"Vzz_1e21_V_per_m2": 3.94, "asymmetry": 0.67}, "C13": {"Vzz_1e21_V_per_m2": 0.53, "asymmetry": 0.23}, "C14": {"Vzz_1e21_V_per_m2": 3.18, "asymmetry": 0.24}, "H1": {"Vzz_1e21_V_per_m2": 2.83, "asymmetry": 0.03, "isotope": "2H", "quadrupole_coupling_size_MHz": 0.196, "highest_NQR_line_MHz": 0.148}, "H2": {"Vzz_1e21_V_per_m2": 2.83, "asymmetry": 0.02, "isotope": "2H", "quadrupole_coupling_size_MHz": 0.195, "highest_NQR_line_MHz": 0.148}, "H3": {"Vzz_1e21_V_per_m2": 2.8, "asymmetry": 0.02, "isotope": "2H", "quadrupole_coupling_size_MHz": 0.193, "highest_NQR_line_MHz": 0.146}, "H4": {"Vzz_1e21_V_per_m2": 2.66, "asymmetry": 0.09, "isotope": "2H", "quadrupole_coupling_size_MHz": 0.184, "highest_NQR_line_MHz": 0.142}, "H5": {"Vzz_1e21_V_per_m2": 2.69, "asymmetry": 0.02, "isotope": "2H", "quadrupole_coupling_size_MHz": 0.186, "highest_NQR_line_MHz": 0.14}, "H6": {"Vzz_1e21_V_per_m2": 2.79, "asymmetry": 0.09, "isotope": "2H", "quadrupole_coupling_size_MHz": 0.193, "highest_NQR_line_MHz": 0.149}, "H7": {"Vzz_1e21_V_per_m2": 2.72, "asymmetry": 0.08, "isotope": "2H", "quadrupole_coupling_size_MHz": 0.188, "highest_NQR_line_MHz": 0.144}, "H8": {"Vzz_1e21_V_per_m2": 2.83, "asymmetry": 0.03, "isotope": "2H", "quadrupole_coupling_size_MHz": 0.196, "highest_NQR_line_MHz": 0.148}, "H9": {"Vzz_1e21_V_per_m2": 2.81, "asymmetry": 0.03, "isotope": "2H", "quadrupole_coupling_size_MHz": 0.194, "highest_NQR_line_MHz": 0.147}, "H10": {"Vzz_1e21_V_per_m2": 2.69, "asymmetry": 0.08, "isotope": "2H", "quadrupole_coupling_size_MHz": 0.186, "highest_NQR_line_MHz": 0.143}, "H11": {"Vzz_1e21_V_per_m2": 2.68, "asymmetry": 0.08, "isotope": "2H", "quadrupole_coupling_size_MHz": 0.185, "highest_NQR_line_MHz": 0.143}, "H12": {"Vzz_1e21_V_per_m2": 2.66, "asymmetry": 0.07, "isotope": "2H", "quadrupole_coupling_size_MHz": 0.184, "highest_NQR_line_MHz": 0.141}, "H13": {"Vzz_1e21_V_per_m2": 2.87, "asymmetry": 0.03, "isotope": "2H", "quadrupole_coupling_size_MHz": 0.199, "highest_NQR_line_MHz": 0.151}, "H14": {"Vzz_1e21_V_per_m2": 2.8, "asymmetry": 0.03, "isotope": "2H", "quadrupole_coupling_size_MHz": 0.194, "highest_NQR_line_MHz": 0.147}, "H15": {"Vzz_1e21_V_per_m2": 2.76, "asymmetry": 0.06, "isotope": "2H", "quadrupole_coupling_size_MHz": 0.191, "highest_NQR_line_MHz": 0.146}, "H16": {"Vzz_1e21_V_per_m2": 2.82, "asymmetry": 0.02, "isotope": "2H", "quadrupole_coupling_size_MHz": 0.195, "highest_NQR_line_MHz": 0.147}, "O": {"Vzz_1e21_V_per_m2": 20.8, "asymmetry": 0.96, "isotope": "17O", "quadrupole_coupling_size_MHz": 12.9, "highest_NQR_line_MHz": 3.43}, "N1": {"Vzz_1e21_V_per_m2": 9.74, "asymmetry": 0.92, "Vzz_axis": "at 55° to its shortest bond (to C)", "isotope": "14N", "quadrupole_coupling_size_MHz": 4.82, "highest_NQR_line_MHz": 4.72}, "N2": {"Vzz_1e21_V_per_m2": -6.05, "asymmetry": 0.94, "Vzz_axis": "at 55° to its shortest bond (to C)", "isotope": "14N", "quadrupole_coupling_size_MHz": 2.99, "highest_NQR_line_MHz": 2.95}, "N3": {"Vzz_1e21_V_per_m2": -8.01, "asymmetry": 0.06, "Vzz_axis": "at 89° to its shortest bond (to C)", "isotope": "14N", "quadrupole_coupling_size_MHz": 3.96, "highest_NQR_line_MHz": 3.03}, "F1": {"Vzz_1e21_V_per_m2": 28.9, "asymmetry": 0.14}, "F2": {"Vzz_1e21_V_per_m2": 28.6, "asymmetry": 0.15}, "F3": {"Vzz_1e21_V_per_m2": 28.9, "asymmetry": 0.12}, "F4": {"Vzz_1e21_V_per_m2": 29.1, "asymmetry": 0.12}, "F5": {"Vzz_1e21_V_per_m2": 28.5, "asymmetry": 0.16}}}, "structure": {"cell": {"a": 8.099, "b": 8.454, "c": 11.977, "alpha": 98.3, "beta": 111.04, "gamma": 101.54}, "sites": [["C", "2i", 0.0121, 0.3336, 0.2534], ["C", "2i", 0.0376, 0.7234, 0.6574], ["C", "2i", 0.0733, 0.347, 0.4659], ["C", "2i", 0.1171, 0.9734, 0.1418], ["C", "2i", 0.1709, 0.4593, 0.2831], ["C", "2i", 0.2183, 0.008, 0.3715], ["C", "2i", 0.2312, 0.4751, 0.4986], ["C", "2i", 0.2244, 0.5128, 0.1849], ["C", "2i", 0.2399, 0.9316, 0.2566], ["C", "2i", 0.2498, 0.4036, 0.0074], ["C", "2i", 0.2843, 0.3162, 0.817], ["C", "2i", 0.2776, 0.5296, 0.4073], ["C", "2i", 0.4403, 0.9839, 0.2749], ["C", "2i", 0.4541, 0.2298, 0.0038], ["H", "2i", -0.0246, 0.9488, 0.1345], ["H", "2i", 0.0753, 0.9706, 0.3607], ["H", "2i", 0.1176, 0.8976, 0.0602], ["H", "2i", 0.1619, 0.4735, 0.956], ["H", "2i", 0.1664, 0.1041, 0.1431], ["H", "2i", 0.1848, 0.386, 0.7841], ["H", "2i", 0.2235, 0.1872, 0.7637], ["H", "2i", 0.264, 0.143, 0.3898], ["H", "2i", 0.3021, 0.9682, 0.4505], ["H", "2i", 0.3829, 0.0967, 0.9754], ["H", "2i", 0.4085, 0.3667, 0.8029], ["H", "2i", 0.4317, 0.7499, 0.0254], ["H", "2i", 0.4578, 0.9424, 0.1905], ["H", "2i", 0.4894, 0.1192, 0.3026], ["H", "2i", 0.5039, 0.27, 0.1034], ["H", "2i", 0.4757, 0.067, 0.6533], ["O", "2i", 0.179, 0.754, 0.2473], ["N", "2i", 0.2353, 0.6617, 0.168], ["N", "2i", 0.2733, 0.3977, 0.12], ["N", "2i", 0.3293, 0.3238, 0.9465], ["F", "2i", 0.0293, 0.2899, 0.5523], ["F", "2i", 0.0992, 0.7356, 0.8646], ["F", "2i", 0.1874, 0.8485, 0.6889], ["F", "2i", 0.3371, 0.5438, 0.6173], ["F", "2i", 0.4315, 0.6519, 0.4424]], "relaxed_in": "r²SCAN+rVV10", "starting_structure": "a measured one from the Crystallography Open Database"}, "ground_state": {"method": "r²SCAN+rVV10", "program": "dft", "energy_above_hull_meV_per_atom": 389, "magnetic_order": "none"}, "notes_on_the_results": {"notes": ["By Löwdin's projections, N1's p orbital along the axis of Vzz holds 0.90 electrons, and the two across it 1.38 each on average; N2's p orbital along the axis of Vzz holds 1.56 electrons, and the two across it 1.23 each on average; N3's p orbital along the axis of Vzz holds 1.54 electrons, and the two across it 1.17 each on average. These counts move charge from anions to cations, so they compare only between sites with like neighbours, and to about 0.03 electron. In our tests such counts followed large changes of a gradient, but not always those of about 10%.", "Where the asymmetry is near 1, Vzz's sign and axis say little.", "The remaining notes are on the crystal's structure and ground state.", "Its volume ends 7% smaller than in the measured structure from which it began. The calculation leaves out thermal and zero-point expansion."]}, "run_times": {"this_property": ["r²SCAN+rVV10 single point with electric field gradients (78 atoms, 60 k-points): 35 s on 16 vCPUs (Intel Xeon).", "r²SCAN+rVV10 single point (78 atoms, 60 k-points): 72 s on 16 vCPUs (Intel Xeon).", "Together these used 29 vCPU-minutes."]}}